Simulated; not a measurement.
{"formula": "YbAl2", "space_group": "Fd-3m", "property": "relaxed structure and ground state", "method": {"name": "B3LYP", "program": "dft", "in_general": "The crystal is relaxed with density functional theory in a plane-wave PAW code, using B3LYP, a hybrid functional that was fitted to molecules, with a fifth of exact exchange, with spin. DFT starts from a learned potential's guess (PET-MAD or PET-OMat) where that lies near the starting structure, and from the starting structure too where the guess goes far. A few collinear magnetic orders are tried wherever a moment survives, and the relaxation keeps the starting symmetry unless such an order lowers it. All this is at 0 K, for perfectly ordered crystals, without zero-point energy, spin–orbit coupling, a Hubbard U or long-range dispersion forces. Here r²SCAN relaxes each crystal first and searches its magnetic orders. B3LYP then relaxes it again on a coarser k-mesh, and its energy is corrected to the usual mesh by the change that r²SCAN shows between the two. In HSE06, where we tested it, that leaves an error of about 2 meV per atom in an insulator, and up to 20 in a metal. Where both functionals give a crystal no moments and a gap of over 0.15 eV, and r²SCAN shows that the coarser mesh displaces its structure, that is corrected in the same way."}, "notes": ["Yb's 4f electrons are in the valence. Functionals often place such levels poorly, and we haven't tested B3LYP on them.", "B3LYP began from r²SCAN's result, and ran on a coarser k-mesh. Its energy is corrected to the usual mesh by the change that r²SCAN shows between the two, which in a metal leaves it uncertain by 5 to 20 meV per atom."], "values": {"volume_Å3_per_atom": 21.58, "density_g_per_cm3": 5.82, "formation_energy_eV_per_atom": -0.405, "band_gap_eV": 0.0, "magnetic_order": "none"}, "structure": {"origin_choice": 2, "cell": {"a": 8.03}, "sites": [["Yb", "8a", 0.125, 0.125, 0.125], ["Al", "16d", 0.5, 0.5, 0.5]], "relaxed_in": "B3LYP", "starting_structure": "a calculated one from the Materials Project", "before_relaxation": {"space_group": "Fd-3m", "origin_choice": 2, "cell": {"a": 7.973}, "sites": [["Yb", "8a", 0.125, 0.125, 0.125], ["Al", "16d", 0.5, 0.5, 0.5]]}}, "notes_on_the_results": {"notes": ["Relaxed YbAl₂: space group Fd-3m, 6 atoms in the primitive cell, 21.58 Å³ per atom, 5.82 g/cm³", "Neighbours: Yb has 12 Al at 3.33 Å and 4 Yb at 3.48 Å. Al has 6 Al at 2.84 Å and 6 Yb at 3.33 Å [icosahedron].", "Formation energy: −0.405 eV per atom, from fcc Yb (space group Fm-3m) and fcc Al (space group Fm-3m).", "Magnetism: no moments. No lower state with moments came from a search in r²SCAN.", "r²SCAN had relaxed the crystal to 19.97 Å³ per atom.", "Band gap (B3LYP): none, so it is a metal."]}, "run_times": {"this_calculation": ["r²SCAN single point, 11 runs (6 atoms): from 3 s (7×7×7 k-mesh, light settings) to 17 s (4×4×4 k-mesh, spin-polarised) on 4 vCPUs (AMD EPYC), summing to 84 s.", "r²SCAN single point, 3 runs (12 atoms, spin-polarised, light settings): from 12 s (256 k-points) to 22 s (216 k-points) on 16 vCPUs (AMD EPYC), summing to 48 s.", "r²SCAN relaxation (6 atoms, 7×7×7 k-mesh, 5 steps): 16 s on 4 vCPUs (AMD EPYC).", "B3LYP relaxation (6 atoms, 5×5×5 k-mesh, 5 steps): 2.3 min on 16 vCPUs (Intel Xeon).", "Together these used 57 vCPU-minutes."]}}